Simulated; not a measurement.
{"material": "amorphous SiO₂/largely crystalline HfO₂ with an oxide layer of 75% Li and 25% Ta", "family": "dipole layers between amorphous silica and largely crystalline hafnia", "design": {"dopant": "Ta", "codopant": "Li", "share": 75}, "added_cations_1e14_per_cm2": {"Li": 5.44, "Ta": 1.81}, "method": "Learned potentials made this structure. NEP89 quenched the two films, and PET-MAD relaxed them, and then, with every mass set to 25 u, melted the middle of the stack at 5000 K, held it at 3200 K for 4.5 ps, cooled it to 1400 K in 9 ps and then to 100 K, and relaxed it. r²SCAN at 500 eV (PAW, Γ point, dipole correction) then relaxed it for up to 12 steps, towards 0.12 eV/Å. Atoms tagged 0 stayed where the potentials put them, and those tagged 2 moved as one body. The undoped stacks' and crystalline oxides' values were calculated beforehand in the DFT code, with the same PAW files. A threshold shift is the vacuum step of a blank, which is the same stack with a layer of HfO₂, less this stack's.", "check_against_measurements": "This method missed its check: for six elements, differences between mean shifts were 0.32 V off, where 0.25 was allowed and predicting no change gives 0.44. That supports a large change's direction, and not its size. The other quantities are unchecked. No measured shift was compared for Li.", "limits": "There is no silicon channel, gate metal or fixed charge, and the layer was put at the interface by hand. The potentials have no explicit long-range electrostatics. PET-MAD's energies favour large dipoles more than r²SCAN's do, so it probably exaggerates differences between layers. The slab's free faces can set its gap. The melt's height is fixed by an assumed volume for each oxide, which the added thickness mostly repeats.", "note": "This is one small glass. Its step scatters from glass to glass by 0.6 to 1.2 V, depending on the layer, so only the mean of many is a prediction. A state's shares are as the DFT code divides it among the atoms, and another division would give other shares.", "zero_of_the_shifts": "The blank only adds HfO₂ to HfO₂, which should shift nothing, yet its vacuum step lies 0.26 ± 0.05 V from that of the stack with no layer, for an unknown cause. So the zero of these shifts is unsure by about that much, and those from the blank were mostly more negative than the measured ones.", "threshold_shift_of_all_cells_V": {"mean": -0.899, "standard_error": 0.077, "cells": 127, "mean_from_the_stack_with_no_layer": -0.644}, "r2SCAN": {"vacuum_step_hafnia_less_silica_eV": 0.523, "slab_gap_eV": 3.683, "highest_filled_state_shares": {"Si": 0.0, "O": 0.94, "Hf": 0.06, "Ta": 0.0, "Li": 0.0}, "lowest_empty_state_shares": {"Si": 0.25, "O": 0.65, "Hf": 0.0, "Ta": 0.07, "Li": 0.03}, "threshold_shift_V": -2.436, "largest_force_left_eV_per_angstrom": 0.114, "dopants": {"Li": {"effective_coordination_number": 2.79, "oxygen_bond_angstrom": 1.911, "share_of_its_oxygens_on_Si": 0.76, "share_of_its_oxygens_on_Hf": 0.35}, "Ta": {"effective_coordination_number": 4.58, "oxygen_bond_angstrom": 1.895, "share_of_its_oxygens_on_Si": 0.7, "share_of_its_oxygens_on_Hf": 0.2}}, "Si_O_Si_bridges": 40, "oxygens_on_one_Si": 16, "O_O_bonds": 0}, "structure_from_the_learned_potentials": {"cell_angstrom": [10.5, 10.5, 28.0], "elements": "Si Si O O O O Si Si O Si Si Si O O Si O O O O O Si Si Si O Si Si O O Si Si O Si O O O O O Si Si O O O O O O O O O O O Si O Si O O O Si O O O Si O O O O O O O O Si Si O O O O O O O O Hf Hf O Hf Hf O O Hf O O Hf Hf O O O Hf O O O O O O O Hf O O Hf Hf Hf Hf O O Hf Hf O O O Hf Hf O O O O O O Hf O O Hf Hf O O O O Hf O O Hf O O O Hf O Hf O Ta O O O Li Li O O Li O Li Li O Ta Li O", "tags": "0101000101110111110101010110000011101111000110111011010110100001100110101222221122222221122112121212111111122221122122211121221212122111112211111111111111111111", "positions_angstrom": [[0.085, 1.847, 6.397], [0.981, 8.026, 9.403], [5.733, 1.923, 9.06], [2.213, 3.803, 14.312], [9.48, 2.924, 5.766], [9.494, 8.159, 6.337], [8.336, 3.964, 6.393], [0.567, 9.214, 12.418], [6.788, 7.422, 6.107], [2.534, 4.084, 11.021], [6.867, 2.089, 10.275], [6.808, 1.172, 15.18], [6.843, 3.628, 5.818], [6.218, 7.19, 14.715], [5.523, 8.239, 11.234], [1.215, 5.005, 10.833], [5.764, 6.849, 12.057], [9.478, 9.65, 12.322], [8.656, 5.58, 6.289], [8.214, 7.393, 12.87], [0.212, 9.227, 6.688], [1.159, 3.993, 15.591], [4.4, 2.756, 8.665], [1.4, 0.109, 12.613], [8.275, 7.118, 6.769], [9.105, 6.8, 9.532], [1.126, 8.594, 10.94], [4.267, 8.167, 5.326], [3.259, 9.254, 6.076], [3.869, 7.798, 8.444], [1.657, 8.867, 5.965], [5.261, 3.991, 6.079], [1.924, 2.71, 11.723], [8.932, 5.507, 10.44], [3.652, 6.111, 14.612], [4.216, 2.88, 5.454], [3.143, 0.47, 10.239], [5.66, 0.314, 12.585], [6.824, 6.63, 13.396], [3.472, 3.514, 9.81], [1.594, 2.156, 5.848], [10.28, 0.24, 6.201], [2.362, 7.375, 8.872], [4.773, 8.011, 9.802], [0.779, 8.438, 13.781], [8.092, 7.309, 8.389], [8.268, 1.65, 9.512], [4.158, 4.224, 16.734], [6.766, 3.522, 10.865], [3.715, 9.208, 7.647], [10.099, 4.557, 11.099], [9.216, 8.063, 10.483], [5.203, 6.975, 6.005], [9.783, 4.334, 12.638], [8.313, 3.641, 7.973], [6.995, 8.917, 11.099], [8.415, 8.567, 11.77], [0.012, 2.103, 7.999], [0.091, 6.741, 8.938], [4.516, 6.73, 7.445], [3.172, 1.799, 6.125], [5.078, 5.465, 5.379], [3.427, 1.845, 7.736], [10.266, 3.372, 15.001], [10.1, 3.276, 10.14], [3.462, 0.288, 5.569], [4.916, 3.97, 7.692], [4.83, 9.418, 12.159], [6.549, 0.936, 11.42], [9.313, 2.744, 8.867], [2.775, 5.208, 13.616], [0.502, 9.185, 8.307], [0.432, 2.361, 19.187], [4.279, 4.267, 20.861], [1.802, 2.511, 22.619], [4.612, 6.016, 22.673], [9.861, 2.509, 22.674], [1.803, 6.014, 22.62], [5.546, 8.476, 17.491], [9.726, 6.233, 16.963], [3.169, 9.513, 21.146], [7.051, 9.515, 22.618], [5.756, 7.762, 22.248], [0.505, 4.259, 22.249], [4.279, 0.764, 20.862], [1.751, 7.764, 20.66], [0.504, 7.76, 22.247], [10.373, 0.637, 17.008], [7.521, 0.488, 16.52], [0.507, 0.76, 22.249], [8.42, 9.512, 21.146], [1.09, 5.571, 16.03], [3.051, 5.908, 19.087], [9.531, 0.761, 20.861], [4.048, 2.189, 17.039], [7.002, 7.76, 20.661], [2.668, 0.68, 16.957], [1.802, 9.512, 22.619], [8.206, 2.389, 19.037], [7.053, 6.015, 22.62], [9.169, 5.826, 15.041], [2.842, 9.469, 18.984], [4.472, 4.596, 18.589], [2.83, 7.618, 17.088], [5.364, 1.754, 15.594], [1.55, 7.761, 18.583], [1.042, 4.068, 18.614], [3.168, 6.016, 21.146], [5.754, 0.762, 22.248], [4.611, 9.513, 22.673], [7.049, 2.512, 22.618], [3.853, 9.422, 17.148], [9.413, 9.515, 17.323], [9.862, 6.01, 22.671], [1.751, 4.263, 20.663], [3.493, 8.994, 15.153], [8.418, 2.51, 21.147], [8.419, 6.011, 21.146], [4.609, 2.516, 22.674], [7.961, 9.618, 18.885], [3.196, 2.832, 18.963], [0.327, 8.033, 16.674], [9.529, 4.258, 20.862], [5.864, 2.915, 18.287], [3.169, 2.515, 21.146], [7.001, 0.762, 20.662], [1.731, 3.188, 16.864], [5.754, 4.264, 22.25], [7.669, 4.176, 18.272], [6.999, 4.264, 20.663], [9.686, 4.27, 17.653], [1.752, 0.765, 20.661], [9.53, 7.762, 20.859], [6.94, 7.587, 18.487], [6.038, 5.747, 18.234], [0.468, 6.126, 18.681], [6.846, 0.958, 18.492], [7.081, 5.013, 13.443], [4.28, 7.765, 20.859], [9.861, 9.51, 22.673], [1.248, 0.72, 18.455], [0.234, 9.4, 18.853], [2.111, 7.501, 15.111], [4.986, 0.542, 17.993], [8.428, 4.106, 14.605], [7.743, 2.263, 14.425], [4.38, 1.316, 12.844], [7.518, 4.207, 16.241], [5.869, 4.595, 11.912], [2.747, 0.193, 8.568], [1.53, 6.176, 13.419], [8.29, 7.73, 17.021], [10.174, 6.369, 13.532], [3.496, 4.74, 12.178], [5.153, 5.856, 15.736], [0.52, 3.04, 13.271], [6.425, 0.007, 13.995], [2.798, 1.054, 11.868], [5.309, 8.738, 14.652], [8.347, 6.023, 18.996]]}, "structure_after_r2SCAN": {"cell_angstrom": [10.5, 10.5, 28.0], "elements": "Si Si O O O O Si Si O Si Si Si O O Si O O O O O Si Si Si O Si Si O O Si Si O Si O O O O O Si Si O O O O O O O O O O O Si O Si O O O Si O O O Si O O O O O O O O Si Si O O O O O O O O Hf Hf O Hf Hf O O Hf O O Hf Hf O O O Hf O O O O O O O Hf O O Hf Hf Hf Hf O O Hf Hf O O O Hf Hf O O O O O O Hf O O Hf Hf O O O O Hf O O Hf O O O Hf O Hf O Ta O O O Li Li O O Li O Li Li O Ta Li O", "tags": "0101000101110111110101010110000011101111000110111011010110100001100110101222221122222221122112121212111111122221122122211121221212122111112211111111111111111111", "positions_angstrom": [[0.085, 1.847, 6.397], [0.975, 8.024, 9.393], [5.733, 1.923, 9.06], [2.248, 4.04, 14.168], [9.48, 2.924, 5.766], [9.494, 8.159, 6.337], [8.336, 3.964, 6.393], [0.553, 9.33, 12.32], [6.788, 7.422, 6.107], [2.557, 4.151, 10.971], [6.895, 2.112, 10.235], [6.932, 1.349, 15.044], [6.843, 3.628, 5.818], [6.266, 7.281, 14.613], [5.605, 8.313, 11.146], [1.222, 5.033, 10.72], [5.865, 6.926, 11.948], [9.496, 9.837, 12.098], [8.656, 5.58, 6.289], [8.237, 7.609, 12.79], [0.212, 9.227, 6.688], [1.22, 4.232, 15.461], [4.4, 2.756, 8.665], [1.426, 0.185, 12.554], [8.275, 7.118, 6.769], [9.133, 6.795, 9.497], [1.179, 8.66, 10.895], [4.267, 8.167, 5.326], [3.259, 9.254, 6.076], [3.869, 7.798, 8.444], [1.657, 8.867, 5.965], [5.261, 3.991, 6.079], [1.967, 2.803, 11.728], [8.943, 5.509, 10.398], [3.692, 6.333, 14.452], [4.216, 2.88, 5.454], [3.221, 0.572, 10.254], [5.719, 0.392, 12.568], [6.906, 6.748, 13.302], [3.475, 3.537, 9.773], [1.594, 2.156, 5.848], [10.28, 0.24, 6.201], [2.362, 7.375, 8.872], [4.77, 8.061, 9.775], [0.638, 8.554, 13.695], [8.092, 7.309, 8.389], [8.279, 1.63, 9.472], [4.252, 4.448, 16.539], [6.824, 3.57, 10.762], [3.715, 9.208, 7.647], [10.131, 4.583, 11.049], [9.32, 8.056, 10.443], [5.203, 6.975, 6.005], [9.845, 4.39, 12.588], [8.313, 3.641, 7.973], [7.06, 8.977, 10.85], [8.45, 8.705, 11.62], [0.012, 2.103, 7.999], [0.105, 6.734, 8.873], [4.516, 6.73, 7.445], [3.172, 1.799, 6.125], [5.078, 5.465, 5.379], [3.427, 1.845, 7.736], [10.336, 3.551, 14.932], [10.098, 3.266, 10.141], [3.462, 0.288, 5.569], [4.916, 3.97, 7.692], [4.97, 9.459, 12.142], [6.609, 0.988, 11.4], [9.313, 2.744, 8.867], [2.817, 5.431, 13.456], [0.502, 9.185, 8.307], [0.49, 2.578, 18.997], [4.367, 4.512, 20.654], [1.89, 2.756, 22.412], [4.699, 6.261, 22.466], [9.949, 2.754, 22.466], [1.89, 6.259, 22.413], [5.635, 8.722, 17.237], [9.781, 6.487, 16.824], [3.256, 9.758, 20.939], [7.139, 9.76, 22.41], [5.844, 8.007, 22.04], [0.592, 4.504, 22.042], [4.366, 1.009, 20.655], [1.839, 8.009, 20.453], [0.592, 8.005, 22.04], [10.514, 0.857, 16.764], [7.655, 0.707, 16.383], [0.595, 1.005, 22.042], [8.507, 9.757, 20.939], [1.137, 5.819, 15.838], [3.134, 6.162, 18.88], [9.619, 1.006, 20.654], [4.167, 2.416, 16.862], [7.089, 8.005, 20.453], [2.783, 0.936, 16.725], [1.89, 9.757, 22.412], [8.286, 2.63, 18.835], [7.141, 6.26, 22.413], [9.208, 5.995, 14.906], [2.935, 9.715, 18.758], [4.544, 4.838, 18.393], [2.919, 7.856, 16.886], [5.501, 1.972, 15.428], [1.636, 8.004, 18.389], [1.082, 4.3, 18.466], [3.255, 6.261, 20.939], [5.842, 1.008, 22.041], [4.698, 9.758, 22.466], [7.137, 2.757, 22.411], [3.934, 9.665, 16.934], [9.509, 9.773, 17.132], [9.95, 6.255, 22.464], [1.839, 4.508, 20.456], [3.492, 9.226, 14.92], [8.506, 2.755, 20.94], [8.506, 6.256, 20.939], [4.696, 2.761, 22.467], [8.037, 9.852, 18.699], [3.274, 3.053, 18.772], [0.421, 8.26, 16.507], [9.617, 4.504, 20.655], [5.927, 3.154, 18.137], [3.256, 2.76, 20.939], [7.089, 1.007, 20.455], [1.811, 3.452, 16.73], [5.841, 4.509, 22.042], [7.73, 4.411, 18.1], [7.086, 4.509, 20.456], [9.744, 4.518, 17.48], [1.839, 1.01, 20.454], [9.617, 8.007, 20.652], [7.013, 7.848, 18.271], [6.105, 5.997, 18.043], [0.547, 6.374, 18.504], [6.932, 1.195, 18.332], [7.203, 5.149, 13.277], [4.368, 8.01, 20.652], [9.949, 9.755, 22.466], [1.35, 0.979, 18.238], [0.318, 9.671, 18.662], [2.144, 7.72, 14.958], [5.082, 0.769, 17.804], [8.524, 4.25, 14.488], [7.875, 2.388, 14.233], [4.431, 1.365, 12.835], [7.546, 4.336, 16.08], [6.011, 4.721, 11.796], [2.765, 0.19, 8.61], [1.597, 6.413, 13.19], [8.376, 7.998, 16.82], [10.243, 6.633, 13.458], [3.536, 4.897, 12.041], [5.173, 5.983, 15.607], [0.567, 3.092, 13.247], [6.527, 0.11, 13.949], [2.838, 1.148, 11.872], [5.296, 8.79, 14.482], [8.427, 6.288, 18.764]]}, "run_times": ["melt and quench of 2 cells with the learned potential PET-MAD, 64 runs (160 atoms): 2,686 to 5,239 s each on 4 vCPUs (AMD EPYC, Intel Xeon).", "r²SCAN relaxation, 127 runs (160 atoms): 99 to 911 s each on 16 vCPUs (AMD EPYC, Intel Xeon).", "HSE06 single point, 3 runs (160 atoms): 622 to 738 s each on 16 vCPUs (Intel Xeon)."]}